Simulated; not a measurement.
{"formula": "ScZr2Zn6", "space_group": "P6/mmm", "property": "relaxed structure and formation energy", "method": {"name": "r²SCAN", "program": "dft", "known_error": "On alloys and other crystals with few anions or none in our tests, it missed measured formation enthalpies by 0.05 eV per atom and volumes by 1.5% on average. Its competing phases and elements may have used one too. Put on one zero, their energies agreed within 0.13 meV per atom in nine of ten, but about one magnetic run in fifty ended in another state."}, "notes": ["A learned potential took the relaxation's first steps, and DFT finished it. No distortion of lower symmetry was looked for, except any that an order of spins or orbitals brings, so the crystal may be unstable against one.", "The hull is built from a list of measured and predicted phases of these elements, in the same method. Most of those were relaxed by a learned potential and then loosely by DFT, which in a few left the potential's cell as it was.", "In our tests the cohesive energies of 22 transition metals missed by 0.4 eV per atom on average, and a compound carries its elements' errors in proportion.", "The states at the Fermi level are averaged over about 0.1 eV.", "The formation energy is relative to hcp Sc (ferromagnetic in r²SCAN, unlike the real metal; the moments lower that metal by about 40 meV per Sc atom), ω-Zr (lower in r²SCAN than its usual form) and hcp Zn.", "Our list of phases has no other structure of this formula, so none was compared."], "values": {"formation_energy_eV_per_atom": -0.369, "energy_above_hull_meV_per_atom": 17, "cohesive_energy_eV_per_atom": 3.06, "band_gap_eV": 0.0, "states_at_fermi_level_per_eV_per_atom": 0.56, "unenhanced_sommerfeld_coefficient_mJ_per_K2_per_mol_of_atoms": 1.31, "density_g_per_cm3": 6.71, "volume_Å3_per_atom": 17.04, "magnetic_order": "none", "dimensions_of_bonding": 3, "is_polar": false, "nearest_neighbours_Å": {"Zn–Zn": 2.47, "Sc–Zn": 2.95, "Zr–Zn": 2.95}, "neighbours": {"Sc": "12 Zn at 2.95 Å and 2 Sc at 3.21 Å", "Zr": "12 Zn at 2.95 Å and 2 Zr at 3.21 Å", "Zn": "5 Zn (1 at 2.47, 2 at 2.48 and 2 at 3.21 Å), 4 Zr at 2.95 Å and 2 Sc at 2.95 Å"}, "lowest_mixture_of_other_formulas": [{"formula": "ZrZn2", "space_group": "Fd-3m", "share_of_atoms": 0.667, "formation_energy_eV_per_atom": -0.374, "structure_is_from": "the Materials Project"}, {"formula": "ScZn2", "space_group": "P6/mmm", "share_of_atoms": 0.333, "formation_energy_eV_per_atom": -0.407, "structure_is_by_analogy": true}], "energy_above_that_mixture_meV_per_atom": 17}, "structure": {"cell": {"a": 7.429, "c": 3.209}, "sites": [["Sc", "1a", 0, 0, 0], ["Zr", "2c", "1/3", "2/3", 0], ["Zn", "6k", 0.3337, 0, 0.5]], "relaxed_in": "r²SCAN", "before_relaxation": {"source": "a calculated one from the Alexandria database", "space_group": "P6/mmm", "cell": {"a": 7.54, "c": 3.188}, "sites": [["Sc", "1a", 0, 0, 0], ["Zr", "2c", "1/3", "2/3", 0], ["Zn", "6k", 0.3334, 0, 0.5]]}}, "notes_on_the_results": {"notes": ["The relaxed crystal is itself among the listed phases, one from Alexandria.", "No lower state came from starting with parallel or opposed spins. The first, coarse run had moments, which died in the relaxation."]}, "run_times": {"relaxation_and_ground_state": ["The learned potential PET-MAD, first guess at the structure, which DFT may not use (9 atoms): 16 s on 4 vCPUs (Intel Xeon).", "r²SCAN single point, 10 runs: from 7 s (9 atoms, 275 k-points, light settings) to 29 s (18 atoms, 150 k-points, spin-polarised, light settings) on 4 vCPUs (AMD EPYC), summing to 2.4 min.", "r²SCAN single point, 2 runs (18 atoms, spin-polarised, light settings): 22 s (216 k-points) and 35 s (198 k-points) on 16 vCPUs (AMD EPYC).", "r²SCAN relaxation, 2 runs (9 atoms, 300 k-points, spin-polarised): 9 s (4 steps) and 10 s (5 steps) on 16 vCPUs (AMD EPYC).", "r²SCAN single point with band energies (9 atoms, 324 k-points, bands at 144 k-points): 9 s on 16 vCPUs (AMD EPYC).", "Together these used 33 vCPU-minutes."]}}